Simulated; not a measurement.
{"formula": "Ag4Au5", "space_group": "I4/mmm", "property": "relaxed structure and formation energy", "method": {"name": "r²SCAN", "program": "dft", "known_error": "On alloys and other crystals with few anions or none in our tests, it missed measured formation enthalpies by 0.05 eV per atom and volumes by 1.5% on average. Its competing phases and elements may have used any of our builds. Put on one zero, their energies agreed within 0.13 meV per atom in nine of ten, but about one magnetic run in fifty ended in another state."}, "notes": ["A learned potential took the relaxation's first steps, and DFT finished it. No distortion of lower symmetry was looked for, except any that an order of spins or orbitals brings, so the crystal may be unstable against one.", "The values with spin–orbit coupling rest on a further run, with no atom moved. All the others leave it out.", "The hull is built from a list of measured and predicted phases of these elements, in the same method. Most of those were relaxed by a learned potential and then loosely by DFT, which in a few left the potential's cell as it was.", "In our tests the cohesive energies of 22 transition metals missed by 0.4 eV per atom on average, and a compound carries its elements' errors in proportion.", "The states at the Fermi level are averaged over about 0.1 eV.", "A label such as Au1 counts that element's sites, in the structure's order.", "The formation energy is relative to fcc Ag and fcc Au."], "values": {"formation_energy_eV_per_atom": -0.073, "energy_above_hull_meV_per_atom": 2, "cohesive_energy_eV_per_atom": 3.25, "band_gap_eV": 0.0, "states_at_fermi_level_per_eV_per_atom": 0.24, "unenhanced_sommerfeld_coefficient_mJ_per_K2_per_mol_of_atoms": 0.56, "density_g_per_cm3": 15.02, "volume_Å3_per_atom": 17.4, "magnetic_order": "none", "formation_energy_with_spin_orbit_eV_per_atom": -0.07, "band_gap_with_spin_orbit_eV": 0.0, "states_at_fermi_level_with_spin_orbit_per_eV_per_atom": 0.25, "dimensions_of_bonding": 3, "is_polar": false, "nearest_neighbours_Å": {"Au–Au": 2.88, "Ag–Ag": 2.89}, "neighbours": {"Ag": "4 Ag (2 at 2.89 and 2 at 2.92 Å) and 8 Au (2 at 2.90 and 6 at 2.91 Å) [cuboctahedron]", "Au1": "4 Au at 2.88 Å and 8 Ag at 2.91 Å [cuboctahedron]", "Au2": "6 Au (1 at 2.88, 1 at 2.91 and 4 at 2.93 Å) and 6 Ag (2 at 2.90 and 4 at 2.91 Å) [cuboctahedron]"}, "lowest_mixture_of_other_formulas": [{"formula": "Ag2Au3", "space_group": "P4/m", "share_of_atoms": 0.556, "formation_energy_eV_per_atom": -0.071, "structure_is_from": "OQMD"}, {"formula": "AgAu", "space_group": "P4/mmm", "share_of_atoms": 0.444, "formation_energy_eV_per_atom": -0.079, "structure_is_by_analogy": true}], "energy_above_that_mixture_meV_per_atom": 2}, "structure": {"cell": {"a": 8.682, "c": 4.154}, "sites": [["Ag", "8h", 0.3335, 0.3335, 0], ["Au", "2a", 0, 0, 0], ["Au", "8i", 0.3322, 0, 0]], "relaxed_in": "r²SCAN", "before_relaxation": {"source": "a calculated one from the Alexandria database", "space_group": "I4/mmm", "cell": {"a": 8.843, "c": 4.126}, "sites": [["Ag", "8h", 0.3333, 0.3333, 0], ["Au", "2a", 0, 0, 0], ["Au", "8i", 0.3324, 0, 0]]}}, "notes_on_the_results": {"notes": ["Another structure of this formula, one from Alexandria in space group I4/mmm too but with its atoms arranged differently, lies 10 meV per atom above the crystal.", "No lower state came from starting with parallel spins."]}, "run_times": {"relaxation_and_ground_state": ["The learned potential PET-MAD, first guess at the structure, which DFT may not use (9 atoms): 16 s on 4 vCPUs (AMD EPYC).", "r²SCAN single point, 5 runs (9 atoms): from 9 s (192 k-points, light settings) to 23 s (648 k-points) on 4 vCPUs, summing to 79 s.", "r²SCAN relaxation (9 atoms, 320 k-points, 5 steps): 7 s on 16 vCPUs (AMD EPYC).", "r²SCAN single point with band energies (9 atoms, 320 k-points, bands at 145 k-points): 21 s on 16 vCPUs (Intel Xeon).", "r²SCAN single point with density of states (9 atoms, 192 k-points, 1,536-point k-mesh for the density of states): 38 s on 4 vCPUs (Intel Xeon).", "r²SCAN+SOC single point with density of states (9 atoms, 192 k-points, 1,536-point k-mesh for the density of states): 31 s on 16 vCPUs (AMD EPYC).", "Together these used 25 vCPU-minutes."]}}